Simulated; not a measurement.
{"formula": "Er2FeSi2", "space_group": "C2/m", "property": "altermagnetism and spin splitting", "method": {"name": "r²SCAN", "program": "our DFT code", "known_error": "Its classing of a given order agreed with a second analysis for all 137 antiferromagnets in our tests, so it is as sure as the calculated order and structure."}, "notes": ["In the calculated order, spins are opposed in half of the Fe–Fe pairs at 3.20 Å and in all at 4.14 Å. The real crystal's pattern can be another.", "The class leaves out the moments of the 4f electrons that are held in the core, and so holds only while those have no order of their own.", "The remaining notes are on the crystal's structure and ground state.", "Er is calculated as trivalent, with its 4f electrons held in the core, so their moment and levels are left out. Its PAW file is pslibrary's, regenerated with an added f projector that was set by agreement with VASP.", "r²SCAN puts the magnetic metals Cr, Fe and Co too low in energy beside many of their compounds, so one that has been made can seem unstable, most of all where that element is among its competing phases.", "r²SCAN can give a metal moments that are too large, or that the real one lacks, and can choose the wrong order."], "caution": "The crystal's structure or ground state is in some doubt; see the notes after the results.", "values": {"is_altermagnet_without_4f_moments": false, "largest_spin_moment_within_a_sphere_without_4f_moments_μB": 2.29}, "structure": {"cell": {"a": 10.373, "b": 4.137, "c": 9.915, "beta": 118.42}, "sites": [["Er", "4i", -0.0023, 0, 0.1723], ["Er", "4i", 0.1884, 0, 0.6077], ["Fe", "4i", 0.2734, 0, 0.1329], ["Si", "4i", 0.3523, 0, 0.9365], ["Si", "4i", 0.4933, 0, 0.621]], "relaxed_in": "r²SCAN", "starting_structure": "a measured one from the Crystallography Open Database"}, "ground_state": {"method": "r²SCAN", "program": "our DFT code", "energy_above_hull_meV_per_atom": 2, "magnetic_order_without_4f_moments": "antiferromagnetic"}, "notes_on_the_results": {"notes": ["It isn't an altermagnet, since a translation takes one spin's atoms to the other's, which makes the two spins' bands the same at every k-point. None of the orders that were searched is one.", "The remaining notes are on the crystal's structure and ground state.", "In its magnetic order, a distortion shifts atoms by up to 0.03 Å, which is averaged out in the structure that is given."]}}